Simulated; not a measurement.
{"formula": "MnAuBr6", "space_group": "C2/m", "property": "Bader charges", "method": {"name": "r²SCAN+U+rVV10 (U = 1.7 eV on Mn), with Bader's analysis of the density", "program": "our DFT code", "known_error": "In our tests on over 100 crystals, our DFT code's and VASP's mean charges of an element differed by 0.01 e in the median, and by about 0.3 e at most, in perchlorates, where our DFT code's match a calculation with all the electrons."}, "notes": ["Sites are numbered by element in the order of the structure's list, and are given only where an element's atoms differ by 0.05 e or more.", "A Bader charge is not an oxidation state: in a salt it's usually smaller, and in an alloy it also counts how the atoms share the space.", "Our own script averages the atoms' charges, and gives any maximum of the density on a bond between two like atoms of a non-metal or metalloid to those atoms.", "The values leave out spin–orbit coupling.", "The remaining notes are on the crystal's structure and ground state.", "In our tests on five chlorides and bromides, the gap in r²SCAN with a U was up to 1.5 eV too narrow.", "r²SCAN+U+rVV10 can choose the wrong magnetic order, or give one to a crystal that really has none."], "structure": {"cell": {"a": 8.202, "b": 8.302, "c": 7.197, "beta": 101.52}, "sites": [["Mn", "2a", 0, 0, 0], ["Au", "2c", 0, 0, 0.5], ["Br", "4i", 0.2878, 0, 0.9671], ["Br", "8j", 0.0754, 0.2085, 0.289]], "relaxed_in": "r²SCAN+U+rVV10 (U = 1.7 eV on Mn)", "starting_structure": "a calculated one from the Alexandria database"}, "values": {"mean_charges_e": {"Mn": 1.42, "Au": 0.53, "Br": -0.32}, "charges_of_unlike_sites_e": {"Br1": -0.44, "Br2": -0.26}, "mean_basin_volumes_Å3": {"Mn": 11.0, "Au": 22.8, "Br": 32.8}}, "ground_state": {"method": "r²SCAN+U+rVV10", "program": "our DFT code", "energy_above_hull_meV_per_atom": 68, "magnetic_order": "antiferromagnetic"}, "notes_on_the_results": {"notes": ["The basins leave out 4% of the cell, where the density is under 0.001 electrons per bohr³."]}, "run_times": {"this_property": ["Our DFT code, r²SCAN+U+rVV10 single point with Bader charges (16 atoms, 96 k-points, spin-polarised): 93 s on 16 vCPUs (Intel Xeon)."]}}